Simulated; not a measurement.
{"formula": "InAlN2", "space_group": "Pna2_1", "property": "thermal expansion", "method": {"name": "the quasi-harmonic approximation to first order (Grüneisen's relation), by finite displacements in r²SCAN", "program": "The DFT code for the forces and stresses, with our own scripts for the phonons and their sums", "known_error": "In our test of r²SCAN on 31 insulators without moments, mostly simple and all bonded in three dimensions, the mean coefficient near 300 K was typically 9% from the measured one, and nine in ten were within 20%, while the seven whose axes were compared, all uniaxial, were typically 1 × 10⁻⁶/K off along an axis and 4 at worst, which a crystal that expands more may exceed."}, "notes": ["The phonons are frozen waves at one special wavevector, in a supercell of 64 atoms, with the crystal pulled and pushed by up to 0.8%.", "The modes and the stiffness are kept as at 0 K, so above 300 K a real crystal's coefficient usually rises further than these do.", "The full quasi-harmonic approximation, which lets the crystal soften as it swells and here, as a simplification, takes each frequency as a straight line in the strain, tends to overshoot in insulators.", "The listed modes are at the volume of 0 K, and their Grüneisen parameters are for pressure from all sides. A single mode's is less sure than a group's, above all at a low frequency.", "Left out are defects, melting and other changes of phase, and any anharmonicity beyond the modes' shift with strain.", "A mean coefficient is over the directions, and at one temperature unless a range is named. The bulk moduli are Reuss's bound. Those at 0 and 300 K are the static lattice's at those temperatures' volumes, so they have only the softening that comes from swelling. The modes are grouped by frequency, and their Grüneisen parameters are weighted by heat capacity. Those, the thermal pressures and any compliances are at the volume of 0 K with zero-point motion, and the mean coefficient is the thermal pressure over three times the modulus there.", "Wavevectors q are in the reciprocal axes of the conventional cell.", "The remaining notes are on the crystal's structure and ground state.", "The gap in r²SCAN is typically 20 to 30% too narrow, by our tests."], "values": {"mean_linear_expansion_at_300_K_1e-6_per_K": 3.6, "expansion_by_axis_at_300_K_1e-6_per_K": {"a": 3.7, "b": 4.2, "c": 3.0}, "thermal_pressure_by_axis_at_300_K_MPa_per_K": {"a": 1.9, "b": 2.0, "c": 1.7}, "compliances_at_0_K_per_TPa": {"S11": 4.28, "S22": 4.38, "S33": 3.66, "S12": -1.53, "S13": -0.74, "S23": -0.93}, "mean_linear_expansion_by_temperature_1e-6_per_K": {"100 K": 0.6, "200 K": 2.2, "300 K": 3.6, "400 K": 4.5, "500 K": 5.0, "700 K": 5.5, "1000 K": 5.8, "1300 K": 5.9}, "mean_linear_expansion_from_300_to_1000_K_1e-6_per_K": 5.2, "fully_quasi_harmonic_expansion_at_300_K_1e-6_per_K": 3.7, "mean_gruneisen_parameter_at_300_K": 0.82, "mean_frequency_by_third_of_the_modes_cm-1": {"lowest": 166, "middle": 451, "highest": 663}, "gruneisen_parameter_by_third_of_the_modes": {"lowest": 0.3, "middle": 1.1, "highest": 1.4}, "part_of_mean_expansion_by_third_of_the_modes_1e-6_per_K": {"lowest": 0.6, "middle": 1.6, "highest": 1.4}, "thermal_pressure_at_300_K_MPa_per_K": 1.9, "zero_point_swelling_percent_of_volume": 0.7, "volume_at_300_K_Å3_per_atom": 12.83, "density_at_300_K_g_per_cm3": 5.5, "static_bulk_modulus_GPa": 174, "bulk_modulus_at_0_K_GPa": 170, "bulk_modulus_at_300_K_GPa": 169, "heat_capacity_at_constant_pressure_at_300_K_J_per_K_mol_atoms": 17.4, "specific_heat_at_300_K_J_per_g_K": 0.41, "calculated_wavevectors": [{"at": "q = (1/4, 1/4, 1/4)", "modes_as_cm-1_and_gruneisen_parameter": [[87, -0.1], [90, 0.1], [103, -0.2], [111, 0.1], [127, 0.1], [131, 0.2], [133, 0.4], [142, 0.4], [155, 0.5], [160, 0.6], [164, 0.5], [169, 0.5], [262, 0.55], [268, 0.55], [277, 0.59], [284, 0.55], [294, 0.61], [334, 0.88], [357, 1.02], [387, 0.99], [404, 1.02], [411, 1.07], [416, 1.02], [420, 0.97], [486, 1.33], [506, 1.29], [509, 1.25], [516, 1.26], [527, 1.28], [538, 1.31], [557, 1.29], [563, 1.32], [583, 1.45], [587, 1.42], [594, 1.43], [602, 1.43], [617, 1.42], [622, 1.43], [654, 1.4], [663, 1.45], [675, 1.62], [679, 1.59], [689, 1.48], [694, 1.55], [714, 1.37], [724, 1.34], [736, 1.34], [769, 1.29]]}]}, "structure": {"cell": {"a": 5.714, "b": 6.646, "c": 5.359}, "sites": [["In", "4a", 0.0908, 0.1235, 0], ["Al", "4a", 0.0761, 0.6256, 0.0028], ["N", "4a", 0.0596, 0.6032, 0.3545], ["N", "4a", 0.1042, 0.147, 0.4061]], "relaxed_in": "r²SCAN", "starting_structure": "a calculated one from the Materials Project"}, "ground_state": {"method": "r²SCAN", "program": "dft", "energy_above_hull_meV_per_atom": 14, "magnetic_order": "none"}, "notes_on_the_results": {"notes": ["As a check, a set that samples the zone more coarsely (2 special wavevectors, in supercells of up to 32 atoms) gives a mean coefficient of 3.8 × 10⁻⁶/K and a mean Grüneisen parameter of 0.86, both at 300 K. Along an axis the two sets' coefficients differ by up to 0.4 × 10⁻⁶/K. Both sets were chosen by the learned potentials PET-OMAD and PET-MAD, which give 3.2 and 3.7 × 10⁻⁶/K for the mean coefficient at 300 K, on structures that the potentials relaxed and DFT didn't.", "In the coarser set of wavevectors, the Grüneisen parameters of the groups of modes differ by up to 0.10, and their mean frequencies by up to 1%.", "Modes with a negative Grüneisen parameter cancel under 1% of what the rest adds to the mean coefficient. In the coarser set that share is 1%.", "In DFT the crystal has no imaginary mode at the wavevectors that were calculated for these numbers, near the volume that zero-point motion gives it. It is stable throughout the zone in the learned potentials PET-OMAD, PET-MAD and PET-OMat, on structures that the potentials relaxed and DFT didn't.", "A separate calculation of its harmonic spectrum, by frozen waves, found no imaginary mode at its own wavevectors."]}, "run_times": {"this_property": ["The learned potential PET-OMAD, relaxation, and quasi-harmonic phonons in supercells (16-atom unit cell): 4.8 min on 4 vCPUs (AMD EPYC).", "The learned potential PET-MAD, relaxation, and quasi-harmonic phonons in supercells (16-atom unit cell): 6.0 min on 4 vCPUs (AMD EPYC).", "The learned potential PET-OMat, relaxation, and quasi-harmonic phonons in supercells (16-atom unit cell): 3.6 min on 4 vCPUs (AMD EPYC).", "r²SCAN single point, 38 runs (16 atoms, 120 k-points): 12 to 19 s each on 4 vCPUs (AMD EPYC), summing to 9.2 min.", "r²SCAN single point, 432 runs: from 10 s (32 atoms, 54 k-points) to 59 s (64 atoms, 32 k-points) on 16 vCPUs (AMD EPYC), summing to 3.4 h.", "Together these used 55 vCPU-hours."]}}